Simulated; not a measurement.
{"formula": "BaGa2Se4", "space_group": "Cccm", "property": "point defect", "of": {"defect": "V on Ga's site"}, "method": {"name": "r²SCAN+rVV10 supercell at one k-point, searched from several starting structures in PBEsol, corrected for its size, and set against HSE06's band edges", "program": "VASP 6.6.1, with our DFT code for the band edges and the permittivity, and pydefect 0.10.1 for the correction", "known_error": "Twenty-nine levels of Ti to Cu, nearly all in tetrahedral semiconductors, were 0.2 eV from measured ones on average, but both in gaps of over 3.5 eV were 0.8 too high; formation energies were 0.5 eV off for Schottky and Frenkel pairs, nearly all in halides, and a like calculation of neutral oxygen vacancies was 0.8 eV off."}, "notes": ["Charges from +2 to −4 were calculated, in a supercell of 56 atoms whose images lie 12.5 Å apart. There, at one mean-value k-point, away from Γ, VASP relaxed 39 defect structures with PBEsol, and then, with r²SCAN+rVV10, the best at each charge that the defect held. A relaxation stops, often at its first step in the second functional, once it is predicted to gain under 4 meV more in the first or 8 meV in the second, and that gain is counted. One that runs out of steps may have up to 50 meV left. The size correction (after Kumagai and Oba) uses a static permittivity of 8.0 to 10.9 by axis.", "Where V has a partly filled d or f shell, its levels are less sure, since r²SCAN misplaces such a shell.", "The remaining notes are on the crystal's structure and ground state.", "The gap in r²SCAN+rVV10 is typically 20 to 30% too narrow, by our tests."], "caution": "Some of these results are doubtful; see the notes after them.", "structure": {"cell": {"a": 6.269, "b": 11.285, "c": 11.334}, "sites": [["Ba", "4a", 0, 0, 0.25], ["Ga", "8l", 0.0007, 0.2573, 0], ["Se", "8k", 0.25, 0.25, 0.163], ["Se", "8l", 0.2405, 0.9131, 0]], "relaxed_in": "r²SCAN+rVV10", "starting_structure": "a calculated one from the Materials Project"}, "values": {"host_band_gap_eV": 2.81, "stable_charges": [1, 0, -1], "transition_levels": [{"charges": "+1/0", "above_valence_band_eV": 0.83, "below_conduction_band_eV": 1.98}, {"charges": "0/-1", "above_valence_band_eV": 2.49, "below_conduction_band_eV": 0.32}], "formation_energy_with_fermi_level_at_valence_band_top_eV": {"+2": -0.11, "+1": -0.25, "0": 0.58, "-1": 3.07}, "formation_energy_with_fermi_level_in_mid_gap_eV": 0.58, "growth_for_these_energies": {"favours_the_defect": "most", "chemical_potentials_from_elements_at_0_K_eV": {"V": -1.94, "Ga": -1.44}, "in_equilibrium_with": ["solid Ba₂Ga₂Se₅ (structure by analogy)", "solid V₅Se₈ from the Materials Project", "solid V₃Se₄ from the Materials Project"]}, "unpaired_electrons": {"+1": 1, "0": 2, "-1": 3}, "capture_of_a_carrier": {"charge_before": 1, "captures": "electron", "zero_phonon_line_eV": 1.98, "relaxation_energy_eV": 0.37, "mean_phonon_energy_meV": 23, "huang_rhys_factor": 15.6, "classical_barrier_to_nonradiative_capture_eV": 1.79, "emission_peak_if_radiative_eV": 1.62, "emission_width_at_300_K_eV": 0.33}}, "ground_state": {"method": "r²SCAN+rVV10", "program": "our DFT code", "energy_above_hull_meV_per_atom": 0, "magnetic_order": "none"}, "notes_on_the_results": {"notes": ["Aligned by the mean electrostatic potential, HSE06's valence-band top lies 0.29 eV below r²SCAN+rVV10's, and its conduction-band bottom 0.33 eV above r²SCAN+rVV10's, whose gap is 2.19 eV with the supercell's settings. Unless it is said below, a deep level stays put while those edges move, so its depth changes by that edge's shift.", "At a charge of +1, with one unpaired electron and 81% of the atoms' spin on one V, it has 4 Se at 2.36 Å, where Ga had 4 Se at 2.40 to 2.45 Å. At a charge of 0, with two unpaired electrons and 92% of the atoms' spin on one V, it has 4 Se at 2.44 to 2.47 Å, where Ga had 4 Se at 2.40 to 2.45 Å. At a charge of −1, with three unpaired electrons and 94% of the atoms' spin on one V, it has 4 Se at 2.51 to 2.57 Å, where Ga had 4 Se at 2.40 to 2.45 Å.", "At a charge of +1 the defect can capture an electron from the conduction-band bottom, which frees 1.98 eV. The atoms then move, by 2.6 amu^½ Å in mass-weighted distance, and give 0.37 eV to phonons, so the emission peaks at 1.62 eV. Of that relaxation, 0.14 eV is the correction for the cell's size, mostly for the ions' polarisation beyond it. The motion and its forces are only those within the cell. By the forces that set off that motion, the phonons' mean energy is 23 meV, and so the Huang–Rhys factor is 16. That makes the band 0.22 eV wide at half its height in the cold, and 0.33 eV at 300 K. The two states' parabolas cross 1.8 eV up, which is the classical barrier to capture without light. Any error in HSE06's gap passes into these energies. Stiff modes rule the phonons' mean energy, so the Huang–Rhys factor is a lower bound. This isn't the light of a transition within V's own d or f shells, which wasn't calculated. In our tests in GaN, this method's emission peaks were 0.15 to 0.9 eV too low.", "With the Fermi level at the valence-band top, the formation energy is 7.82 eV at a charge of −2. By these runs that charge is never stable, and in a larger cell the defect may not keep it.", "With the Fermi level less than 0.25 eV above the valence-band top its energy is below zero, so it would form until it had pushed the Fermi level back.", "The level (0/−1) lies inside r²SCAN's own conduction band, and would leave the gap if it moved with that edge to HSE06's. Only the nearest neighbours are listed, so longer bonds may be left out. HSE06 often makes so wide a gap too narrow, by a few tenths of an eV or, in the widest, by over 2 eV, so levels may lie further from one edge or both than is given, and one just inside the true gap may be missed. The edges' error also passes into the formation energies of charged states, and of those with a shallow or localised carrier."]}, "run_times": {"this_property": ["Our DFT code, r²SCAN single point, 2 runs (14 atoms): 8 s (24 k-points) and 24 s (108 k-points) on 4 vCPUs.", "Our DFT code, r²SCAN single point with band energies, 3 runs (14 atoms, 24 k-points): from 9 s (bands at 6 k-points) to 20 s (bands at 50 k-points) on 4 vCPUs, summing to 45 s.", "Our DFT code, HSE06 single point with band energies (14 atoms, 24 k-points, bands at 2 k-points): 2.6 min on 16 vCPUs (Intel Xeon).", "Our DFT code, r²SCAN single point with band energies (14 atoms, 75 k-points, bands at 4 k-points): 24 s on 4 vCPUs (Intel Xeon).", "Our DFT code, r²SCAN DFPT Γ-point phonons, permittivity and Born charges with their ground state (14 atoms, 48 k-points, further k-points of its own for the field's response): 2.1 min on 16 vCPUs (Intel Xeon).", "pydefect, finite-size charge corrections, 40 runs: 2 to 3 s each on 4 vCPUs, summing to 94 s.", "Its runs, timed or not, include those on the perfect crystal, and any on an element, but not those behind its hull of competing phases."]}}